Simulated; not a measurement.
{"formula": "Na2LiIrO4", "space_group": "P2/m", "property": "refractive index and optical absorption", "method": {"name": "r²SCAN by independent particles, moved to HSE06's gap, without excitons, local fields, phonons or spin–orbit coupling", "program": "dft", "known_error": "We have no test on magnets, and in our tests on 54 other crystals with direct gaps over 1.2 eV, it missed the refractive index measured below the gap by 3% on average."}, "notes": ["Spin–orbit coupling, which is left out, may change the gap and this spectrum.", "The onsets share the error of HSE06's gap. In our one test on a magnet of a 4d or 5d metal HSE06's gap was about 2 eV wider than the measured one, and in 44 magnetic insulators of 3d metals it missed by 0.7 eV on average.", "The remaining notes are on the crystal's structure and ground state.", "With spin–orbit coupling a gap in r²SCAN is usually too narrow, so it needn't be nearer the real one than the gap without.", "The magnetic orders were compared without spin–orbit coupling, which is strong on Ir, and can change which is lowest.", "r²SCAN can choose the wrong magnetic order, or give one to a crystal that really has none."], "caution": "Some of these results are doubtful; see the notes after them.", "structure": {"cell": {"a": 5.176, "b": 3.139, "c": 5.478, "beta": 108.05}, "sites": [["Na", "1a", 0, 0, 0], ["Na", "1e", 0.5, 0.5, 0], ["Li", "1f", 0, 0.5, 0.5], ["Ir", "1g", 0.5, 0, 0.5], ["O", "2m", 0.2659, 0, 0.7076], ["O", "2n", 0.2815, 0.5, 0.301]], "relaxed_in": "r²SCAN", "starting_structure": "a calculated one from the Alexandria database"}, "values": {"refractive_index_at_long_wavelengths": 2.21, "electronic_permittivity": 4.88, "refractive_index_at_589_nm": 2.42, "refractive_index_at_589_nm_by_polarisation": {"at 49° from c": 2.07, "along b": 2.27, "at 31° from a": 2.86}, "birefringence_at_long_wavelengths": 0.552, "birefringence_at_589_nm": 0.787, "abbe_number": null, "onset_of_direct_absorption_at_1_per_μm_eV": 2.46, "onset_above_band_gap_eV": 0.32, "onset_of_direct_absorption_at_10_per_μm_eV": 2.67, "direct_absorption_at_589_nm_per_μm": 0, "efficiency_of_an_ideal_solar_cell_0.5_μm_thick_by_direct_absorption_percent": 10.5}, "ground_state": {"method": "r²SCAN", "program": "dft", "energy_above_hull_meV_per_atom": 0, "magnetic_order": "antiferromagnetic"}, "notes_on_the_results": {"notes": ["Every transition is moved up by 1.31 eV, which makes the least direct gap 2.42 eV, as in HSE06. The band gap in HSE06 is 2.14 eV, and without phonons nothing is absorbed between the two.", "The transition across r²SCAN's least direct gap is weak: its Kane energy 2|p|²/m is 0.03 eV, as a mean over polarisations. No transition at that point up to 3.0 eV higher has a mean Kane energy of 1 eV.", "Some polarisation reaches 1 per μm at 2.42 eV, and at 2.63 eV all of them do, a spread of 0.20 eV. The first polarisation lies along b and the last at 48° from a, 90° apart. In between, the strongest absorption falls back to 1.8 per μm, at 2.56 eV.", "Up to 9 eV, the mean ε₂, smoothed by 0.1 eV, has 5 peaks, of which the lowest in energy and the most prominent are 4.8 at 2.8 eV, 8.3 at 4.0 eV, 4.5 at 6.5 eV and 4.4 at 7.5 eV.", "The mean index rises by 0.4194 from 656 to 486 nm, for an Abbe number of 3.4, which doesn't count, since the crystal absorbs at or near those wavelengths.", "Sunlight (AM1.5G) offers 11.6 mA/cm² above the band gap of 2.14 eV, of which a film 500 nm thick on a mirror, with no reflection at its front, absorbs 6.3 by direct transitions. With only the radiative loss of a perfect absorber with that gap, a film's efficiency would be 10.5%. That is as uncertain as the absorption near the edge.", "The shift exceeds the gap that it corrects, so the strength of the absorption near the edge is uncertain. Where that absorption is strong, the index is uncertain too, even at long wavelengths. In a magnet one shift for all transitions is crude, and those within an ion's own shell, which colour many such crystals, are missing. If p, d or f levels of Ir form a band edge, spin–orbit coupling mixes them, which can brighten a weak or forbidden transition, though not one that parity forbids, and can shrink the spread between polarisations.", "The remaining notes are on the crystal's structure and ground state.", "Without a U, the gap in r²SCAN of a compound with moments on an open d shell can be several times too narrow.", "By the formula's charges, its Ir has four 5d electrons, and in an octahedron spin–orbit coupling usually leaves such an ion with no moment (J = 0). So the real crystal may well have no moments on Ir, and no order of them. In our tests K₂OsBr₆ and Ba₂YIrO₆ kept their moments even with the coupling, though both are really non-magnetic (Warzanowski et al., doi:10.1103/PhysRevB.108.125120, 2023; and Hammerath et al., arXiv:1707.06027, 2017)."]}, "run_times": {"this_property": ["HSE06 single point with band energies (16 atoms, 48 k-points, bands at 6 k-points, spin-polarised): 27 s on 16 vCPUs (AMD EPYC).", "r²SCAN single point with independent-particle optics (16 atoms, 216 k-points, 113 bands, k·p interpolation between the k-points, spin-polarised): 42 s on 16 vCPUs (AMD EPYC).", "r²SCAN single point with independent-particle optics (16 atoms, 216 k-points, 1 k-point for the optics, 30 empty bands, spin-polarised): 16 s on 16 vCPUs (AMD EPYC).", "Together these used 23 vCPU-minutes."]}}